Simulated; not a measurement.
{"formula": "Tb2Mg3Ni2", "space_group": "Cmmm", "property": "optical response and colour of a metal", "method": {"name": "r²SCAN", "program": "our DFT code", "known_error": "In our tests on 21 metals, its reflectance near 633 nm missed the measured one by 4 percentage points in the median, but by 19 to 28 in copper, TiN and AuAl₂, and in an earlier test by 38 in VN."}, "notes": ["The spectrum is that of independent particles, without local fields or spin–orbit coupling. The free electrons' damping isn't calculated, but taken as 0.1 eV. The transitions between bands are smeared by 0.1 eV, and their lifetimes, which would smooth peaks and dips, are left out.", "A reflectance is a flat surface's at normal incidence, and the colour is that of its mirror reflection in daylight. They and ε are means over polarisations. The film is free-standing and has that mean ε, and the sunlight is AM1.5G. The sphere is far smaller than the wavelength, and a value for a range is a mean over photon energy. The dip is the lowest clear local minimum from 390 to 750 nm, and its place is only rough.", "The 4f electrons of Tb are held in the core, so every transition from or to them is missing.", "The lowest plasmon is taken as the first energy at which ε₁ rises through zero with an ε₂ under 2, or under 5 if that zero is sharp. The strongest peak of energy loss can lie far higher. Over 8 eV ε₁ often grazes zero, so the plasmon can be many eV wide, and another zero could have counted. Its energy hasn't been tested against measurement.", "The remaining notes are on the crystal's structure and ground state.", "Tb is calculated as trivalent, with its 4f electrons held in the core, so their moment and levels are left out. Its PAW file is pslibrary's, regenerated with an added f projector that was set by agreement with VASP."], "values": {"unscreened_plasma_energy_of_free_electrons_eV": 4.33, "least_unscreened_plasma_energy_over_polarisations_eV": 3.7, "polarisation_of_plasmon_and_onset": "along a", "lowest_plasmon_eV": 12.13, "interband_onset_eV": null, "reflectance_percent": {"450 nm": 60, "550 nm": 64, "633 nm": 65, "650 nm": 66}, "permittivity_at_633_nm": {"ε1": -10, "ε2": 18}, "dip_in_reflectance": {"wavelength_nm": 390, "reflectance_percent": 56}, "interband_ε2": {"0.5 eV": 52, "0.75 eV": 45, "1 eV": 53, "1.25 eV": 37, "1.5 eV": 29, "2 eV": 17, "3 eV": 9.8, "5 eV": 3.2}, "plasmonic_quality_−ε1/ε2_at_633_nm": 0.58, "colour_CIELAB": {"L*": 84, "a*": -1, "b*": 3, "C*": 4}, "sunlight_absorbed_by_an_opaque_piece_percent": 33, "daylight_through_a_10_nm_film_percent": 25, "width_of_hyperbolic_range_eV": 0.0, "absorption_of_a_small_sphere_in_water_um2_per_um3": {"400 to 700 nm": 19, "700 to 1350 nm": 3.9}, "mean_interband_ε2_from_800_to_2500_nm": 42}, "structure": {"cell": {"a": 3.93, "b": 21.262, "c": 3.592}, "sites": [["Tb", "4i", 0, 0.1774, 0], ["Mg", "2a", 0, 0, 0], ["Mg", "4j", 0, 0.4198, 0.5], ["Ni", "4j", 0, 0.2862, 0.5]], "relaxed_in": "r²SCAN", "starting_structure": "a measured one from the Crystallography Open Database"}, "ground_state": {"method": "r²SCAN", "program": "our DFT code", "energy_above_hull_meV_per_atom": 0, "magnetic_order_without_4f_moments": "none"}, "notes_on_the_results": {"notes": ["The free electrons' plasma energy is 4.33 eV (4.8 along a, 3.7 along b and 4.4 along c). The plasmon is given for light polarised along a, where the crystal conducts best. With the transitions between bands, the lowest plasmon lies at 12.13 eV, where that polarisation's ε₁ rises through zero and ε₂, with the free electrons' part, is 0.52.", "For light polarised along a, the ε₂ of the transitions between bands is already over 1 at 0.3 eV, the lowest energy that is looked at, so no onset is given. A clear window, in which it stays under 1 just above the plasmon, is looked for only where the plasmon lies under 5 eV.", "At 633 nm, depending on the polarisation, it reflects 68% along a, 60% along b and 67% along c, a contrast of 9 points by the unrounded values.", "The absorption of a small sphere of it in water has no strong, clear peak between 0.5 and 5 eV, but rises to 169 μm² per μm³ by 5 eV. The sphere's plasmon needs ε₁ near −3.5 and a small ε₂.", "From 0.66 eV to 0.79 eV, ε₁ is negative for one polarisation and positive for another. But to count as hyperbolic it has to be larger in size than ε₂ in both, and no such range is 0.05 eV wide. Within that stretch it comes nearest at 0.72 eV, where ε is −30 + 39i along a, 3.3 + 54i along b and −6.1 + 54i along c."]}, "run_times": {"this_property": ["Our DFT code, r²SCAN single point with independent-particle optics (7 atoms, 384 k-points, 63 empty bands): 21 min on 4 vCPUs (AMD EPYC)."]}}